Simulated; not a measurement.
{"formula": "NbNiRhGa", "space_group": "I-4m2", "property": "optical response and colour of a metal", "method": {"name": "r²SCAN", "program": "dft", "known_error": "In our tests on 21 metals, its reflectance near 633 nm missed the measured one by 4 percentage points in the median, but by 19 to 28 in copper, TiN and AuAl₂, and in an earlier test by 38 in VN."}, "notes": ["The spectrum is that of independent particles, without local fields or spin–orbit coupling. The free electrons' damping isn't calculated, but taken as 0.1 eV. The transitions between bands are smeared by 0.1 eV, and their lifetimes, which would smooth peaks and dips, are left out.", "A reflectance is a flat surface's at normal incidence, and the colour is that of its mirror reflection in daylight. They and ε are means over polarisations. The film is free-standing and has that mean ε, and the sunlight is AM1.5G. The sphere is far smaller than the wavelength, and a value for a range is a mean over photon energy. The dip is the lowest clear local minimum from 390 to 750 nm, and its place is only rough.", "These are the figures of the magnetic order that is given, and can change much with that order. The plasma energy and colour can be far off if the moments are false.", "The lowest plasmon is taken as the first energy at which ε₁ rises through zero with an ε₂ under 2, or under 5 if that zero is sharp. The strongest peak of energy loss can lie far higher. Over 8 eV ε₁ often grazes zero, so the plasmon can be many eV wide, and another zero could have counted. Its energy hasn't been tested against measurement.", "The remaining notes are on the crystal's structure and ground state.", "r²SCAN can give a metal moments that are too large, or that the real one lacks, and can choose the wrong order."], "values": {"unscreened_plasma_energy_of_free_electrons_eV": 1.86, "least_unscreened_plasma_energy_over_polarisations_eV": 1.53, "polarisation_of_plasmon_and_onset": "along c", "lowest_plasmon_eV": 15.97, "interband_onset_eV": null, "reflectance_percent": {"450 nm": 51, "550 nm": 52, "633 nm": 55, "650 nm": 54}, "permittivity_at_633_nm": {"ε1": 11, "ε2": 28}, "dip_in_reflectance": {"wavelength_nm": 460, "reflectance_percent": 51}, "interband_ε2": {"0.5 eV": 31, "0.75 eV": 33, "1 eV": 41, "1.25 eV": 39, "1.5 eV": 31, "2 eV": 28, "3 eV": 24, "5 eV": 11}, "colour_CIELAB": {"L*": 78, "a*": 1, "b*": 1, "C*": 2}, "sunlight_absorbed_by_an_opaque_piece_percent": 44, "daylight_through_a_10_nm_film_percent": 17, "width_of_hyperbolic_range_eV": 0.0, "absorption_of_a_small_sphere_in_water_um2_per_um3": {"400 to 700 nm": 9.0, "700 to 1350 nm": 3.3}, "mean_interband_ε2_from_800_to_2500_nm": 36}, "structure": {"cell": {"a": 3.984, "c": 7.081}, "sites": [["Nb", "2a", 0, 0, 0], ["Ni", "2c", 0, 0.5, 0.25], ["Rh", "2d", 0, 0.5, 0.75], ["Ga", "2b", 0, 0, 0.5]], "relaxed_in": "r²SCAN", "starting_structure": "a calculated one from the Alexandria database"}, "ground_state": {"method": "r²SCAN", "program": "dft", "energy_above_hull_meV_per_atom": 56, "magnetic_order": "ferromagnetic"}, "notes_on_the_results": {"notes": ["The free electrons' plasma energy is 1.86 eV (1.5 across c and 2.4 along c). The plasmon is given for light polarised along c, where the crystal conducts best. That polarisation's ε₁ first rises through zero at 0.24 eV, but with an ε₂ of 61 that is too damped to count as a plasmon. The lowest zero that is sharp, or has little loss, is the plasmon at 15.97 eV.", "Up to 8 eV, the mean ε₂ of the transitions between bands has a local peak of 42 at 1.1 eV. For light polarised along c, the ε₂ of the transitions between bands is already over 1 at 0.3 eV, the lowest energy that is looked at, so no onset is given. A clear window, in which it stays under 1 just above the plasmon, is looked for only where the plasmon lies under 5 eV.", "At 633 nm, depending on the polarisation, it reflects 54% across c and 57% along c, a contrast of 3 points.", "The absorption of a small sphere of it in water has no strong, clear peak between 0.5 and 5 eV, but rises to 49 μm² per μm³ by 5 eV. The sphere's plasmon needs ε₁ near −3.5 and a small ε₂.", "From 3.63 eV to 3.68 eV, ε₁ is negative for one polarisation and positive for another. But to count as hyperbolic it has to be larger in size than ε₂ in both, and no such range is 0.05 eV wide. Within that stretch it comes nearest at 3.64 eV, where ε is 0.11 + 19i across c and −0.42 + 28i along c."]}, "run_times": {"this_property": ["r²SCAN single point with independent-particle optics (4 atoms, 3,888 k-points, 972-point k-mesh for the optics, 66 bands, k·p interpolation between the k-points, spin-polarised): 2.3 min on 4 vCPUs (AMD EPYC)."]}}